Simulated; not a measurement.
{"formula": "Zr(SO4)2", "space_group": "Pnma", "property": "infrared spectrum", "method": {"name": "r²SCAN, from the harmonic vibrations at Γ and the Born charges", "program": "dft", "known_error": "In our tests of r²SCAN on 200 measured infrared and Raman lines of 41 crystals, half of the frequencies were within 1.6% and nine in ten within 7%, soft ones worst, but no intensity was compared with a measurement."}, "notes": ["By symmetry, the optical modes are 20Ag + 13B1g + 20B2g + 13B3g, seen in Raman spectra alone; 19B1u + 12B2u + 19B3u, seen in infrared spectra alone; and 13Au, seen in neither.", "Only a few kinds of bond are examined in naming a mode's motion, so it may also stretch others.", "The lines are at their harmonic, transverse frequencies. Stability away from Γ wasn't calculated. Intensities are areas, averaged over directions and for a mole of the formula as it's written. A relative one has the largest as 100, and is null where symmetry forbids the line. Brackets give the direction of the field that is absorbed. Only the main shares of the kinetic energy are given.", "The remaining notes are on the crystal's structure and ground state.", "The gap in r²SCAN is typically 20 to 30% too narrow, by our tests."], "caution": "Some of these results are doubtful; see the notes after them.", "structure": {"cell": {"a": 8.628, "b": 5.472, "c": 10.974}, "sites": [["Zr", "4c", 0.2448, 0.25, 0.1038], ["S", "4c", 0.1469, 0.25, 0.4075], ["S", "4c", 0.4989, 0.25, 0.6553], ["O", "4c", 0.0693, 0.25, 0.9675], ["O", "4c", 0.1081, 0.25, 0.747], ["O", "4c", 0.2613, 0.25, 0.3081], ["O", "4c", 0.4879, 0.25, 0.1428], ["O", "8d", 0.1052, 0.5334, 0.1622], ["O", "8d", 0.1672, 0.0297, 0.4825]], "relaxed_in": "r²SCAN", "starting_structure": "a calculated one from the Materials Project"}, "values": {"infrared_active_lines": 50, "strongest_line_cm-1": 996, "its_intensity_km_per_mol": 2020, "total_intensity_km_per_mol": 12711, "highest_polar_longitudinal_frequency_cm-1": 1359, "lines": [{"frequency_cm-1": 45, "symmetry": "Au", "relative_intensity": null, "raman_active": false, "kinetic_energy": "O 62%, Zr 25%"}, {"frequency_cm-1": 48, "symmetry": "B3g", "relative_intensity": null, "raman_active": true, "kinetic_energy": "O 88%", "motion": "turns SO₄ groups"}, {"frequency_cm-1": 63, "symmetry": "B1g", "relative_intensity": null, "raman_active": true, "kinetic_energy": "O 83%", "motion": "turns SO₄ groups"}, {"frequency_cm-1": 82, "symmetry": "B3u (∥ a)", "relative_intensity": 0, "raman_active": false, "kinetic_energy": "O 72%, S 21%", "motion": "shifts SO₄ groups"}, {"frequency_cm-1": 83, "symmetry": "B2u (∥ b)", "relative_intensity": 0, "raman_active": false, "kinetic_energy": "O 95%", "motion": "turns SO₄ groups"}, {"frequency_cm-1": 85, "symmetry": "B2g", "relative_intensity": null, "raman_active": true, "kinetic_energy": "O 89%", "motion": "turns SO₄ groups"}, {"frequency_cm-1": 89, "symmetry": "Ag", "relative_intensity": null, "raman_active": true, "kinetic_energy": "O 72%, Zr 20%", "motion": "turns SO₄ groups"}, {"frequency_cm-1": 93, "symmetry": "B1u (∥ c)", "relative_intensity": 0, "raman_active": false, "kinetic_energy": "O 50%, Zr 32%, S 19%", "motion": "shifts SO₄ groups"}, {"frequency_cm-1": 97, "symmetry": "B3g", "relative_intensity": null, "raman_active": true, "kinetic_energy": "O 98%", "motion": "turns SO₄ groups"}, {"frequency_cm-1": 102, "symmetry": "Au", "relative_intensity": null, "raman_active": false, "kinetic_energy": "O 65%, Zr 24%"}, {"frequency_cm-1": 111, "symmetry": "B1g", "relative_intensity": null, "raman_active": true, "kinetic_energy": "O 82%, Zr 17%", "motion": "turns SO₄ groups"}, {"frequency_cm-1": 113, "symmetry": "B3g", "relative_intensity": null, "raman_active": true, "kinetic_energy": "Zr 49%, O 35%, S 16%"}, {"frequency_cm-1": 123, "symmetry": "Ag", "relative_intensity": null, "raman_active": true, "kinetic_energy": "O 53%, Zr 28%, S 20%"}, {"frequency_cm-1": 130, "symmetry": "B1u (∥ c)", "relative_intensity": 0, "raman_active": false, "kinetic_energy": "O 73%, S 16%"}, {"frequency_cm-1": 143, "symmetry": "B1g", "relative_intensity": null, "raman_active": true, "kinetic_energy": "O 51%, Zr 33%, S 16%"}, {"frequency_cm-1": 149, "symmetry": "Ag", "relative_intensity": null, "raman_active": true, "kinetic_energy": "Zr 51%, O 35%"}, {"frequency_cm-1": 151, "symmetry": "B3u (∥ a)", "relative_intensity": 0, "raman_active": false, "kinetic_energy": "O 54%, Zr 30%, S 16%", "motion": "shifts SO₄ groups"}, {"frequency_cm-1": 151, "symmetry": "Au", "relative_intensity": null, "raman_active": false, "kinetic_energy": "O 92%", "motion": "turns SO₄ groups"}, {"frequency_cm-1": 164, "symmetry": "B2g", "relative_intensity": null, "raman_active": true, "kinetic_energy": "O 62%, S 24%", "motion": "shifts SO₄ groups"}, {"frequency_cm-1": 172, "symmetry": "Au", "relative_intensity": null, "raman_active": false, "kinetic_energy": "O 88%"}, {"frequency_cm-1": 177, "symmetry": "B3g", "relative_intensity": null, "raman_active": true, "kinetic_energy": "O 89%", "motion": "turns SO₄ groups"}, {"frequency_cm-1": 183, "symmetry": "B2u (∥ b)", "relative_intensity": 3, "raman_active": false, "kinetic_energy": "O 96%", "motion": "turns SO₄ groups"}, {"frequency_cm-1": 187, "symmetry": "Ag", "relative_intensity": null, "raman_active": true, "kinetic_energy": "O 73%, S 27%", "motion": "shifts SO₄ groups"}, {"frequency_cm-1": 190, "symmetry": "B1g", "relative_intensity": null, "raman_active": true, "kinetic_energy": "O 91%", "motion": "turns SO₄ groups"}, {"frequency_cm-1": 197, "symmetry": "B2g", "relative_intensity": null, "raman_active": true, "kinetic_energy": "Zr 81%"}, {"frequency_cm-1": 199, "symmetry": "B1g", "relative_intensity": null, "raman_active": true, "kinetic_energy": "O 95%", "motion": "turns SO₄ groups"}, {"frequency_cm-1": 199, "symmetry": "B3u (∥ a)", "relative_intensity": 0, "raman_active": false, "kinetic_energy": "O 84%", "motion": "turns SO₄ groups"}, {"frequency_cm-1": 203, "symmetry": "B2g", "relative_intensity": null, "raman_active": true, "kinetic_energy": "O 73%"}, {"frequency_cm-1": 204, "symmetry": "B2u (∥ b)", "relative_intensity": 16, "raman_active": false, "kinetic_energy": "O 67%, Zr 24%"}, {"frequency_cm-1": 211, "symmetry": "Au", "relative_intensity": null, "raman_active": false, "kinetic_energy": "O 97%", "motion": "turns SO₄ groups"}, {"frequency_cm-1": 213, "symmetry": "B3g", "relative_intensity": null, "raman_active": true, "kinetic_energy": "O 96%", "motion": "turns SO₄ groups"}, {"frequency_cm-1": 218, "symmetry": "B1u (∥ c)", "relative_intensity": 12, "raman_active": false, "kinetic_energy": "O 51%, Zr 39%"}, {"frequency_cm-1": 219, "symmetry": "B2u (∥ b)", "relative_intensity": 2, "raman_active": false, "kinetic_energy": "O 93%", "motion": "turns SO₄ groups"}, {"frequency_cm-1": 225, "symmetry": "B1g", "relative_intensity": null, "raman_active": true, "kinetic_energy": "O 78%, Zr 18%", "motion": "turns SO₄ groups"}, {"frequency_cm-1": 230, "symmetry": "B3u (∥ a)", "relative_intensity": 27, "raman_active": false, "kinetic_energy": "O 52%, Zr 40%"}, {"frequency_cm-1": 232, "symmetry": "Ag", "relative_intensity": null, "raman_active": true, "kinetic_energy": "O 66%, S 20%", "motion": "shifts SO₄ groups"}, {"frequency_cm-1": 233, "symmetry": "B1u (∥ c)", "relative_intensity": 10, "raman_active": false, "kinetic_energy": "O 74%, Zr 15%"}, {"frequency_cm-1": 236, "symmetry": "B2u (∥ b)", "relative_intensity": 30, "raman_active": false, "kinetic_energy": "O 59%, Zr 35%"}, {"frequency_cm-1": 239, "symmetry": "B2g", "relative_intensity": null, "raman_active": true, "kinetic_energy": "O 61%, S 26%", "motion": "shifts SO₄ groups"}, {"frequency_cm-1": 244, "symmetry": "Ag", "relative_intensity": null, "raman_active": true, "kinetic_energy": "O 49%, Zr 43%"}, {"frequency_cm-1": 248, "symmetry": "B3g", "relative_intensity": null, "raman_active": true, "kinetic_energy": "O 84%"}, {"frequency_cm-1": 250, "symmetry": "Au", "relative_intensity": null, "raman_active": false, "kinetic_energy": "O 53%, Zr 40%"}, {"frequency_cm-1": 251, "symmetry": "B1u (∥ c)", "relative_intensity": 14, "raman_active": false, "kinetic_energy": "O 46%, Zr 45%"}, {"frequency_cm-1": 254, "symmetry": "B2g", "relative_intensity": null, "raman_active": true, "kinetic_energy": "O 67%, S 28%", "motion": "shifts SO₄ groups"}, {"frequency_cm-1": 256, "symmetry": "B3u (∥ a)", "relative_intensity": 13, "raman_active": false, "kinetic_energy": "O 55%, Zr 23%, S 22%", "motion": "shifts SO₄ groups"}, {"frequency_cm-1": 263, "symmetry": "B3g", "relative_intensity": null, "raman_active": true, "kinetic_energy": "O 61%, Zr 32%"}, {"frequency_cm-1": 265, "symmetry": "B2u (∥ b)", "relative_intensity": 0, "raman_active": false, "kinetic_energy": "O 98%", "motion": "turns SO₄ groups"}, {"frequency_cm-1": 265, "symmetry": "B1g", "relative_intensity": null, "raman_active": true, "kinetic_energy": "O 70%, Zr 16%", "motion": "shifts SO₄ groups"}, {"frequency_cm-1": 267, "symmetry": "B1u (∥ c)", "relative_intensity": 2, "raman_active": false, "kinetic_energy": "O 58%, S 29%", "motion": "shifts SO₄ groups"}, {"frequency_cm-1": 289, "symmetry": "Ag", "relative_intensity": null, "raman_active": true, "kinetic_energy": "O 80%, S 19%"}, {"frequency_cm-1": 289, "symmetry": "B2g", "relative_intensity": null, "raman_active": true, "kinetic_energy": "O 82%, S 15%"}, {"frequency_cm-1": 293, "symmetry": "Au", "relative_intensity": null, "raman_active": false, "kinetic_energy": "O 98%", "motion": "turns SO₄ groups"}, {"frequency_cm-1": 310, "symmetry": "B1u (∥ c)", "relative_intensity": 0, "raman_active": false, "kinetic_energy": "O 90%", "motion": "turns SO₄ groups"}, {"frequency_cm-1": 312, "symmetry": "B3u (∥ a)", "relative_intensity": 4, "raman_active": false, "kinetic_energy": "O 70%, Zr 17%"}, {"frequency_cm-1": 323, "symmetry": "B2g", "relative_intensity": null, "raman_active": true, "kinetic_energy": "Zr 56%, O 39%"}, {"frequency_cm-1": 326, "symmetry": "Ag", "relative_intensity": null, "raman_active": true, "kinetic_energy": "O 57%, Zr 37%"}, {"frequency_cm-1": 328, "symmetry": "B3u (∥ a)", "relative_intensity": 0, "raman_active": false, "kinetic_energy": "O 52%, Zr 40%"}, {"frequency_cm-1": 419, "symmetry": "B3u (∥ a)", "relative_intensity": 0, "raman_active": false, "kinetic_energy": "O 99%", "motion": "bends SO₄ groups"}, {"frequency_cm-1": 420, "symmetry": "B1u (∥ c)", "relative_intensity": 0, "raman_active": false, "kinetic_energy": "O 99%", "motion": "bends SO₄ groups"}, {"frequency_cm-1": 422, "symmetry": "Au", "relative_intensity": null, "raman_active": false, "kinetic_energy": "O 98%", "motion": "bends SO₄ groups"}, {"frequency_cm-1": 424, "symmetry": "B2u (∥ b)", "relative_intensity": 1, "raman_active": false, "kinetic_energy": "O 99%", "motion": "bends SO₄ groups"}, {"frequency_cm-1": 429, "symmetry": "Au", "relative_intensity": null, "raman_active": false, "kinetic_energy": "O 100%", "motion": "bends SO₄ groups"}, {"frequency_cm-1": 434, "symmetry": "B2u (∥ b)", "relative_intensity": 0, "raman_active": false, "kinetic_energy": "O 98%", "motion": "bends SO₄ groups"}, {"frequency_cm-1": 439, "symmetry": "B2g", "relative_intensity": null, "raman_active": true, "kinetic_energy": "O 97%", "motion": "bends SO₄ groups"}, {"frequency_cm-1": 442, "symmetry": "Ag", "relative_intensity": null, "raman_active": true, "kinetic_energy": "O 99%", "motion": "bends SO₄ groups"}, {"frequency_cm-1": 448, "symmetry": "B1u (∥ c)", "relative_intensity": 0, "raman_active": false, "kinetic_energy": "O 98%", "motion": "bends SO₄ groups"}, {"frequency_cm-1": 448, "symmetry": "B3g", "relative_intensity": null, "raman_active": true, "kinetic_energy": "O 99%", "motion": "bends SO₄ groups"}, {"frequency_cm-1": 451, "symmetry": "B1g", "relative_intensity": null, "raman_active": true, "kinetic_energy": "O 100%", "motion": "bends SO₄ groups"}, {"frequency_cm-1": 452, "symmetry": "Ag", "relative_intensity": null, "raman_active": true, "kinetic_energy": "O 96%", "motion": "bends SO₄ groups"}, {"frequency_cm-1": 453, "symmetry": "B3u (∥ a)", "relative_intensity": 1, "raman_active": false, "kinetic_energy": "O 98%", "motion": "bends SO₄ groups"}, {"frequency_cm-1": 459, "symmetry": "B2g", "relative_intensity": null, "raman_active": true, "kinetic_energy": "O 94%", "motion": "bends SO₄ groups"}, {"frequency_cm-1": 474, "symmetry": "B1g", "relative_intensity": null, "raman_active": true, "kinetic_energy": "O 99%", "motion": "bends SO₄ groups"}, {"frequency_cm-1": 477, "symmetry": "B3g", "relative_intensity": null, "raman_active": true, "kinetic_energy": "O 100%", "motion": "bends SO₄ groups"}, {"frequency_cm-1": 576, "symmetry": "B1u (∥ c)", "relative_intensity": 2, "raman_active": false, "kinetic_energy": "O 73%, S 26%", "motion": "bends SO₄ groups"}, {"frequency_cm-1": 577, "symmetry": "B3u (∥ a)", "relative_intensity": 5, "raman_active": false, "kinetic_energy": "O 72%, S 28%", "motion": "bends SO₄ groups"}, {"frequency_cm-1": 580, "symmetry": "Ag", "relative_intensity": null, "raman_active": true, "kinetic_energy": "O 72%, S 27%", "motion": "bends SO₄ groups"}, {"frequency_cm-1": 583, "symmetry": "B2g", "relative_intensity": null, "raman_active": true, "kinetic_energy": "O 74%, S 25%", "motion": "bends SO₄ groups"}, {"frequency_cm-1": 599, "symmetry": "B1u (∥ c)", "relative_intensity": 2, "raman_active": false, "kinetic_energy": "O 71%, S 27%", "motion": "bends SO₄ groups"}, {"frequency_cm-1": 601, "symmetry": "B3u (∥ a)", "relative_intensity": 0, "raman_active": false, "kinetic_energy": "O 76%, S 23%", "motion": "bends SO₄ groups"}, {"frequency_cm-1": 605, "symmetry": "B2g", "relative_intensity": null, "raman_active": true, "kinetic_energy": "O 78%, S 22%", "motion": "bends SO₄ groups"}, {"frequency_cm-1": 606, "symmetry": "Ag", "relative_intensity": null, "raman_active": true, "kinetic_energy": "O 76%, S 22%", "motion": "bends SO₄ groups"}, {"frequency_cm-1": 614, "symmetry": "B1g", "relative_intensity": null, "raman_active": true, "kinetic_energy": "O 66%, S 34%", "motion": "bends SO₄ groups"}, {"frequency_cm-1": 617, "symmetry": "Au", "relative_intensity": null, "raman_active": false, "kinetic_energy": "O 66%, S 34%", "motion": "bends SO₄ groups"}, {"frequency_cm-1": 617, "symmetry": "Ag", "relative_intensity": null, "raman_active": true, "kinetic_energy": "O 67%, S 32%", "motion": "bends SO₄ groups"}, {"frequency_cm-1": 619, "symmetry": "B3g", "relative_intensity": null, "raman_active": true, "kinetic_energy": "O 71%, S 29%", "motion": "bends SO₄ groups"}, {"frequency_cm-1": 619, "symmetry": "B2u (∥ b)", "relative_intensity": 2, "raman_active": false, "kinetic_energy": "O 67%, S 32%", "motion": "bends SO₄ groups"}, {"frequency_cm-1": 629, "symmetry": "B3u (∥ a)", "relative_intensity": 0, "raman_active": false, "kinetic_energy": "O 67%, S 30%", "motion": "bends SO₄ groups"}, {"frequency_cm-1": 630, "symmetry": "B2g", "relative_intensity": null, "raman_active": true, "kinetic_energy": "O 72%, S 27%", "motion": "bends SO₄ groups"}, {"frequency_cm-1": 633, "symmetry": "B2u (∥ b)", "relative_intensity": 0, "raman_active": false, "kinetic_energy": "O 62%, S 35%", "motion": "bends SO₄ groups"}, {"frequency_cm-1": 635, "symmetry": "B1u (∥ c)", "relative_intensity": 4, "raman_active": false, "kinetic_energy": "O 67%, S 33%", "motion": "bends SO₄ groups"}, {"frequency_cm-1": 636, "symmetry": "Au", "relative_intensity": null, "raman_active": false, "kinetic_energy": "O 63%, S 34%", "motion": "bends SO₄ groups"}, {"frequency_cm-1": 636, "symmetry": "B3g", "relative_intensity": null, "raman_active": true, "kinetic_energy": "O 62%, S 34%", "motion": "bends SO₄ groups"}, {"frequency_cm-1": 638, "symmetry": "Ag", "relative_intensity": null, "raman_active": true, "kinetic_energy": "O 76%, S 22%", "motion": "bends SO₄ groups"}, {"frequency_cm-1": 642, "symmetry": "B1g", "relative_intensity": null, "raman_active": true, "kinetic_energy": "O 67%, S 29%", "motion": "bends SO₄ groups"}, {"frequency_cm-1": 644, "symmetry": "B3u (∥ a)", "relative_intensity": 0, "raman_active": false, "kinetic_energy": "O 70%, S 30%", "motion": "bends SO₄ groups"}, {"frequency_cm-1": 647, "symmetry": "B2g", "relative_intensity": null, "raman_active": true, "kinetic_energy": "O 74%, S 23%", "motion": "bends SO₄ groups"}, {"frequency_cm-1": 648, "symmetry": "B1u (∥ c)", "relative_intensity": 0, "raman_active": false, "kinetic_energy": "O 72%, S 25%", "motion": "bends SO₄ groups"}, {"frequency_cm-1": 993, "symmetry": "B3g", "relative_intensity": null, "raman_active": true, "kinetic_energy": "O 62%, S 38%", "motion": "stretches S–O antisymmetrically"}, {"frequency_cm-1": 994, "symmetry": "Au", "relative_intensity": null, "raman_active": false, "kinetic_energy": "O 61%, S 38%", "motion": "stretches S–O antisymmetrically"}, {"frequency_cm-1": 994, "symmetry": "B1g", "relative_intensity": null, "raman_active": true, "kinetic_energy": "O 62%, S 38%", "motion": "stretches S–O antisymmetrically"}, {"frequency_cm-1": 996, "symmetry": "B2u (∥ b)", "relative_intensity": 100, "raman_active": false, "kinetic_energy": "O 61%, S 38%", "motion": "stretches S–O antisymmetrically"}, {"frequency_cm-1": 1028, "symmetry": "Ag", "relative_intensity": null, "raman_active": true, "kinetic_energy": "O 62%, S 38%", "motion": "stretches S–O antisymmetrically"}, {"frequency_cm-1": 1033, "symmetry": "B2g", "relative_intensity": null, "raman_active": true, "kinetic_energy": "O 65%, S 35%", "motion": "stretches S–O antisymmetrically"}, {"frequency_cm-1": 1049, "symmetry": "B1u (∥ c)", "relative_intensity": 3, "raman_active": false, "kinetic_energy": "O 87%", "motion": "stretches S–O"}, {"frequency_cm-1": 1049, "symmetry": "Ag", "relative_intensity": null, "raman_active": true, "kinetic_energy": "O 59%, S 41%", "motion": "stretches S–O antisymmetrically"}, {"frequency_cm-1": 1052, "symmetry": "B3u (∥ a)", "relative_intensity": 57, "raman_active": false, "kinetic_energy": "O 78%, S 22%", "motion": "stretches S–O"}, {"frequency_cm-1": 1058, "symmetry": "B2g", "relative_intensity": null, "raman_active": true, "kinetic_energy": "O 72%, S 27%", "motion": "stretches S–O"}, {"frequency_cm-1": 1060, "symmetry": "B1u (∥ c)", "relative_intensity": 0, "raman_active": false, "kinetic_energy": "O 87%", "motion": "stretches S–O"}, {"frequency_cm-1": 1069, "symmetry": "Ag", "relative_intensity": null, "raman_active": true, "kinetic_energy": "O 94%", "motion": "stretches S–O"}, {"frequency_cm-1": 1072, "symmetry": "B3u (∥ a)", "relative_intensity": 32, "raman_active": false, "kinetic_energy": "O 82%, S 17%", "motion": "stretches S–O"}, {"frequency_cm-1": 1073, "symmetry": "B3u (∥ a)", "relative_intensity": 50, "raman_active": false, "kinetic_energy": "O 59%, S 41%", "motion": "stretches S–O antisymmetrically"}, {"frequency_cm-1": 1075, "symmetry": "B2g", "relative_intensity": null, "raman_active": true, "kinetic_energy": "O 82%, S 18%", "motion": "stretches S–O"}, {"frequency_cm-1": 1080, "symmetry": "B3u (∥ a)", "relative_intensity": 3, "raman_active": false, "kinetic_energy": "O 94%", "motion": "stretches S–O"}, {"frequency_cm-1": 1083, "symmetry": "B2g", "relative_intensity": null, "raman_active": true, "kinetic_energy": "O 86%", "motion": "stretches S–O"}, {"frequency_cm-1": 1088, "symmetry": "B1u (∥ c)", "relative_intensity": 11, "raman_active": false, "kinetic_energy": "O 76%, S 23%", "motion": "stretches S–O"}, {"frequency_cm-1": 1096, "symmetry": "B2u (∥ b)", "relative_intensity": 89, "raman_active": false, "kinetic_energy": "O 59%, S 41%", "motion": "stretches S–O antisymmetrically"}, {"frequency_cm-1": 1096, "symmetry": "Ag", "relative_intensity": null, "raman_active": true, "kinetic_energy": "O 92%", "motion": "stretches S–O"}, {"frequency_cm-1": 1098, "symmetry": "Au", "relative_intensity": null, "raman_active": false, "kinetic_energy": "O 58%, S 41%", "motion": "stretches S–O antisymmetrically"}, {"frequency_cm-1": 1106, "symmetry": "B3g", "relative_intensity": null, "raman_active": true, "kinetic_energy": "O 57%, S 43%", "motion": "stretches S–O antisymmetrically"}, {"frequency_cm-1": 1108, "symmetry": "B1g", "relative_intensity": null, "raman_active": true, "kinetic_energy": "O 57%, S 43%", "motion": "stretches S–O antisymmetrically"}, {"frequency_cm-1": 1113, "symmetry": "B1u (∥ c)", "relative_intensity": 64, "raman_active": false, "kinetic_energy": "O 61%, S 39%", "motion": "stretches S–O antisymmetrically"}, {"frequency_cm-1": 1125, "symmetry": "Ag", "relative_intensity": null, "raman_active": true, "kinetic_energy": "O 63%, S 37%", "motion": "stretches S–O antisymmetrically"}, {"frequency_cm-1": 1178, "symmetry": "B2g", "relative_intensity": null, "raman_active": true, "kinetic_energy": "O 67%, S 33%", "motion": "stretches S–O antisymmetrically"}, {"frequency_cm-1": 1218, "symmetry": "B1u (∥ c)", "relative_intensity": 41, "raman_active": false, "kinetic_energy": "O 65%, S 35%", "motion": "stretches S–O antisymmetrically"}, {"frequency_cm-1": 1264, "symmetry": "B3u (∥ a)", "relative_intensity": 10, "raman_active": false, "kinetic_energy": "O 62%, S 38%", "motion": "stretches S–O antisymmetrically"}, {"frequency_cm-1": 1309, "symmetry": "Ag", "relative_intensity": null, "raman_active": true, "kinetic_energy": "O 57%, S 43%", "motion": "stretches S–O antisymmetrically"}, {"frequency_cm-1": 1318, "symmetry": "B3u (∥ a)", "relative_intensity": 5, "raman_active": false, "kinetic_energy": "O 59%, S 41%", "motion": "stretches S–O antisymmetrically"}, {"frequency_cm-1": 1328, "symmetry": "B1u (∥ c)", "relative_intensity": 12, "raman_active": false, "kinetic_energy": "O 57%, S 42%", "motion": "stretches S–O antisymmetrically"}, {"frequency_cm-1": 1357, "symmetry": "B2g", "relative_intensity": null, "raman_active": true, "kinetic_energy": "O 57%, S 43%", "motion": "stretches S–O antisymmetrically"}]}, "ground_state": {"method": "r²SCAN", "program": "dft", "energy_above_hull_meV_per_atom": 0, "magnetic_order": "none"}, "notes_on_the_results": {"notes": ["The second strongest line, at 1096 cm⁻¹, is 89% as strong as the strongest, so a small error could make them change places.", "The Born charges, as means over directions and each element's atoms, are 6.12 for Zr, 4.51 for S and −1.89 for O. A line's dipole needn't follow from the mean Born charges, since their principal values run from −4.25 to −0.91 for O."]}, "run_times": {"this_property": ["r²SCAN DFPT Γ-point phonons, permittivity and Born charges with their ground state (44 atoms, 24 k-points, further k-points of its own for the field's response): 2.1 min on 16 vCPUs (AMD EPYC)."]}}